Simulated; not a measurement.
{"formula": "KGaP4O12", "space_group": "C2/m", "property": "band gap", "method": {"name": "HSE06, without phonons or spin–orbit coupling, but for the values that name the coupling", "program": "dft"}, "values": {"band_gap_eV": 6.8, "gap_type": "direct", "valence_top_at": "Γ", "conduction_bottom_at": "Γ", "least_direct_gap_eV": 6.8, "band_gap_with_spin_orbit_eV": 6.8}, "structure": {"cell": {"a": 16.828, "b": 12.285, "c": 5.134, "beta": 101.08}, "sites": [["K", "4i", 0.0912, 0, 0.7429], ["Ga", "4e", 0.25, 0.25, 0], ["P", "8j", 0.0773, 0.2223, 0.1641], ["P", "8j", 0.1897, 0.3799, 0.4689], ["O", "4g", 0, 0.2851, 0], ["O", "4i", 0.3414, 0, 0.6086], ["O", "8j", 0.0539, 0.1229, 0.2881], ["O", "8j", 0.1081, 0.3149, 0.3821], ["O", "8j", 0.1381, 0.2124, 0.9841], ["O", "8j", 0.2164, 0.3743, 0.7628], ["O", "8j", 0.249, 0.152, 0.694]], "relaxed_in": "r²SCAN", "starting_structure": "a measured one from the Crystallography Open Database"}, "ground_state": {"method": "r²SCAN", "program": "dft", "energy_above_hull_meV_per_atom": 0, "band_gap_eV": 5.64, "magnetic_order": "none"}, "notes_on_the_results": {"notes": ["Spin–orbit coupling doesn't change the gap in r²SCAN on this structure, and so is taken not to change HSE06's."], "on_the_method": {"known_error": "In our tests on 19 crystals other than halides to which it gave over 6 eV, HSE06 missed the measured gap, mostly an edge of absorption, by 0.65 eV on average, and was usually too narrow."}}, "run_times": {"this_property": ["HSE06 single point with band energies (36 atoms, 12 k-points, bands at 3 k-points): 35 s on 16 vCPUs (AMD EPYC).", "r²SCAN+SOC single point with band energies (36 atoms, 24 k-points, with a search for the band edges over many further k-points): 33 s on 16 vCPUs (AMD EPYC).", "Together these used 18 vCPU-minutes.", "Of these, the runs added for a study of the band edges with spin–orbit coupling (methods run: r²SCAN+SOC) used 8.8 vCPU-minutes.", "A calculation may also rest on runs that weren't added for it."]}}